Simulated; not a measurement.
{"formula": "CaS3O10", "space_group": "P2_1/c", "property": "point defect", "of": {"defect": "Na on Ca's site"}, "method": {"name": "r²SCAN supercell at one k-point, searched from several starting structures in PBEsol, corrected for its size, and set against HSE06's band edges", "program": "VASP 6.6.1, with our DFT code for the band edges and the permittivity, and pydefect 0.10.1 for the correction", "known_error": "Twenty-four acceptors' levels were 0.26 eV from measured ones on average, and mostly too deep; formation energies were 0.5 eV off for Schottky and Frenkel pairs, nearly all in halides, and a like calculation of neutral oxygen vacancies was 0.8 eV off."}, "notes": ["Charges from +1 to −1 were calculated, in a supercell of 112 atoms whose images lie 12.4 Å apart. There, at one mean-value k-point, away from Γ, VASP relaxed ten defect structures with PBEsol, and then, with r²SCAN, the best at each charge that the defect held. A relaxation stops, often at its first step in the second functional, once it is predicted to gain under 4 meV more in the first or 8 meV in the second, and that gain is counted. One that runs out of steps may have up to 50 meV left. The size correction (after Kumagai and Oba) uses a static permittivity of 5.3 to 6.1 by axis.", "Only the nearest neighbours are listed, so longer bonds may be left out.", "The remaining notes are on the crystal's structure and ground state.", "The gap in r²SCAN is typically 20 to 30% too narrow, by our tests."], "caution": "Some of these results are doubtful; see the notes after them.", "values": {"stable_charges": null, "transition_levels": null, "formation_energy_with_fermi_level_at_valence_band_top_eV": null, "formation_energy_with_fermi_level_in_mid_gap_eV": null}, "structure": {"cell": {"a": 8.425, "b": 9.075, "c": 12.935, "beta": 128.83}, "sites": [["Ca", "4e", 0.2259, 0.2253, 0.0228], ["S", "4e", 0.0556, 0.0763, 0.2128], ["S", "4e", 0.2961, 0.612, 0.1388], ["S", "4e", 0.3533, 0.6645, 0.502], ["O", "4e", 0.0078, 0.5759, 0.6728], ["O", "4e", 0.0918, 0.6552, 0.0795], ["O", "4e", 0.1182, 0.1609, 0.1497], ["O", "4e", 0.1646, 0.1045, 0.3511], ["O", "4e", 0.1784, 0.6497, 0.3488], ["O", "4e", 0.3196, 0.5644, 0.5716], ["O", "4e", 0.328, 0.0423, 0.6338], ["O", "4e", 0.3299, 0.6721, 0.0273], ["O", "4e", 0.4526, 0.6863, 0.26], ["O", "4e", 0.4608, 0.1578, 0.9793]], "relaxed_in": "r²SCAN", "starting_structure": "a calculated one from the Materials Project"}, "ground_state": {"method": "r²SCAN", "program": "our DFT code", "energy_above_hull_meV_per_atom": 0, "magnetic_order": "none"}, "notes_on_the_results": {"notes": ["The band edges are HSE06's, by our DFT code, 7.3 eV apart. Aligned by the mean electrostatic potential, HSE06's valence-band top lies 0.86 eV below r²SCAN's, and its conduction-band bottom 0.53 eV above r²SCAN's, whose gap is 5.89 eV with the supercell's settings. Unless it is said below, a deep level stays put while those edges move, so its depth changes by that edge's shift.", "The defect's levels aren't settled, since at a charge of −1 a run didn't finish or didn't settle.", "The study goes on without counting those runs of the defect, so none of the numbers below is settled. The perfect crystal itself may gain by the distortion that one of the defect's states sets off. As the Fermi level rises through the gap, the defect's charge goes from 0 to −1. (0/−1) lies 1.94 eV above the valence-band top and 5.34 eV below the conduction-band bottom: its hole traps itself on a single O (one with 1 Na and 1 S neighbours). That comes from the closed shell's own orbital, counted from the band edge, which avoids the self-interaction that spreads such a carrier. This level moves with that edge, so HSE06's shift is no part of its depth.", "At a charge of −1, it has 8 O at 2.37 to 2.82 Å, where Ca had 8 O at 2.38 to 2.70 Å. At a charge of 0 the defect has the trapped hole. 65% of its orbital is on one O, with 33% in all on two more O nearby. The first O's bond to S, of 1.41 Å, lengthens by 0.07 Å, and its bond to Na, of 2.37 Å, lengthens by 0.21 Å. Another bond of 1.75 Å, between one O and one S, shortens by 0.18 Å.", "Formation energy, not settled: −1.18 eV with the Fermi level in mid-gap (0.51 eV at the valence-band top and −4.82 eV at the conduction-band bottom), under the conditions of growth that favour the defect most, with chemical potentials, counted from the elements at 0 K, of −4.59 eV for Na and −9.44 eV for Ca, in equilibrium with O₂ gas at 1000 K and 1 bar, solid SO₃ from the Materials Project and solid Na₂S₂O₇ from the Materials Project. Where the energy is below zero, the defect would form until it had moved the Fermi level.", "At a charge of 0 the defect can capture an electron from the conduction-band bottom, which frees 5.34 eV. Its luminescence isn't settled, since its levels aren't, so these numbers are only for information. The atoms then move, by 2.7 amu^½ Å in mass-weighted distance, and give 1.45 eV to phonons, so the emission peaks at 3.89 eV. Of that relaxation, 0.35 eV is the correction for the cell's size, mostly for the ions' polarisation beyond it. The motion and its forces are only those within the cell. By the forces that set off that motion, the phonons' mean energy is 90 meV, and so the Huang–Rhys factor is 16. That makes the band 0.85 eV wide at half its height in the cold, and 0.88 eV at 300 K. The two states' parabolas cross 2.6 eV up, which is the classical barrier to capture without light. Any error in HSE06's gap passes into these energies.", "At a charge of −1 at least one starting structure didn't settle, or rearranged the whole cell, and is left out."]}, "run_times": {"this_property": ["Our DFT code, r²SCAN single point (56 atoms, 12 k-points): 20 s on 4 vCPUs (Intel Xeon 6975P-C).", "Our DFT code, HSE06 single point with band energies (56 atoms, 8 k-points, bands at 1 k-point): 3.1 min on 32 vCPUs (AMD EPYC).", "Our DFT code, r²SCAN single point with band energies (56 atoms, 36 k-points, bands at 4 k-points): 16 s on 16 vCPUs (AMD EPYC).", "Our DFT code, r²SCAN DFPT Γ-point phonons, permittivity and Born charges with their ground state (56 atoms, 12 k-points, further k-points of its own for the field's response): 3.6 min on 16 vCPUs (AMD EPYC).", "pydefect, finite-size charge corrections, 17 runs: 2 to 3 s each on 4 vCPUs (AMD EPYC), summing to 40 s.", "Its runs, timed or not, include those on the perfect crystal, and any on an element, but not those behind its hull of competing phases."]}}